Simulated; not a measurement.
{"formula": "Fe14CoNi", "space_group": "Cmmm", "property": "plasma frequency and Fermi velocity", "method": {"name": "r²SCAN", "program": "The DFT code and BoltzTraP2 26.3.1", "known_error": "In our tests on 28 metals, its plasma frequencies missed the measured ones by 13% in the median and were mostly too high, most of all in the magnets Fe and FeSn, at 1.7 and 2.6 times the measured."}, "notes": ["BoltzTraP2 interpolated the bands from 9121 irreducible k-points. The sums over the Fermi surface are at 300 K, without spin–orbit coupling. The plasma frequency is Drude's, unscreened. All electrons are taken to have one mean free path λ, which isn't calculated. Correlations that make electrons heavier are left out.", "These are the figures of the magnetic order that is given, and can change much with that order.", "The remaining notes are on the crystal's structure and ground state.", "r²SCAN puts the magnetic metals Cr, Fe and Co too low in energy beside many of their compounds, so one that has been made can seem unstable, most of all where that element is among its competing phases.", "r²SCAN can give a metal moments that are too large, or that the real one lacks, and can choose the wrong order."], "caution": "Some of these results are doubtful; see the notes after them.", "values": {"plasma_frequency_eV": 5.89, "rms_fermi_velocity_1e5_m_per_s": 5.38, "resistivity_times_mean_free_path_1e-16_ohm_m2": 10.2, "lowest_plasma_frequency_eV": 5.75, "highest_plasma_frequency_eV": 5.97, "resistivity_times_mean_free_path_along_best_axis_1e-16_ohm_m2": 8.92, "resistivity_times_mean_free_path_along_worst_axis_1e-16_ohm_m2": 11.3, "spin_polarisation_of_current_percent": 65}, "structure": {"cell": {"a": 5.691, "b": 8.082, "c": 8.07}, "sites": [["Fe", "2a", 0, 0, 0], ["Fe", "2b", 0.5, 0, 0], ["Fe", "4e", 0.25, 0.25, 0], ["Fe", "4f", 0.25, 0.25, 0.5], ["Fe", "8n", 0, 0.2489, 0.2498], ["Fe", "8o", 0.2528, 0, 0.2517], ["Co", "2c", 0.5, 0, 0.5], ["Ni", "2d", 0, 0, 0.5]], "relaxed_in": "r²SCAN", "starting_structure": "a calculated one from the Alexandria database"}, "ground_state": {"method": "r²SCAN", "program": "dft", "energy_above_hull_meV_per_atom": 5, "magnetic_order": "ferromagnetic"}, "notes_on_the_results": {"notes": ["The plasma frequency is 5.97 eV along a, 5.93 along b and 5.75 along c, with a root mean square of 5.89.", "The resistivity times λ is 8.92 × 10⁻¹⁶ Ω m² along a, 10.7 along b and 11.3 along c, with a harmonic mean of 10.2.", "The mean plasma frequency is 5.34 eV for the majority spin and 2.47 eV for the minority spin, which add in squares. In these sums the two spins have 0.13 and 0.40 states per eV and atom, with root-mean-square velocities of 9.91 and 2.59 × 10⁵ m/s. With one relaxation time, the current's spin polarisation is 65%, in favour of the majority spin.", "These figures aren't quite converged: between the two densest k-meshes that were used, the lowest, the middle and the highest plasma frequency differ by 0.15, 0.19 and 0.19 eV, and their root mean square by 3%."]}, "run_times": {"this_property": ["r²SCAN single point with band energies, 74 runs (16 atoms, 1,152 k-points, spin-polarised): from 45 s to 3.6 min (both of those: bands at 240 k-points) on 16 vCPUs, summing to 97 min.", "BoltzTraP2, band interpolation and Boltzmann transport, 4 runs (16 atoms): from 34 s (24 bands, 78 irreducible k-points) to 61 s (26 bands, 1,281 irreducible k-points) on 4 vCPUs (AMD EPYC), summing to 3.0 min.", "BoltzTraP2, band interpolation and Boltzmann transport, 2 runs (16 atoms, 25 bands): 89 s (3,543 irreducible k-points) and 6.6 min (9,121 irreducible k-points) on 32 vCPUs (Intel Xeon).", "Together these used 30 vCPU-hours."]}}